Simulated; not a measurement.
{"formula": "BiScO3", "space_group": "C2/c", "property": "spin–orbit splittings at the band edges", "method": {"name": "r²SCAN with spin–orbit coupling", "program": "dft", "known_error": "In our tests on 11 semiconductors with no atom heavier than tellurium, r²SCAN's split-off energies were typically 5% under the measured ones (in Carrier and Wei, arXiv:cond-mat/0403409), while its gaps are usually too narrow, and its spin splittings have had only one test against measurement (Sakano et al., arXiv:1205.3005)."}, "notes": ["The bands, and so the gap, were made self-consistent with spin–orbit coupling, with no atom moved.", "The crystal has an inversion, which with time reversal keeps every level twofold, so no band's spins are split.", "Coordinates of k are in the reciprocal axes of the conventional cell.", "The remaining notes are on the crystal's structure and ground state.", "With spin–orbit coupling a gap in r²SCAN is usually too narrow, so it needn't be nearer the real one than the gap without."], "structure": {"cell": {"a": 9.889, "b": 5.833, "c": 10.063, "beta": 108.47}, "sites": [["Bi", "8f", 0.1354, 0.1826, 0.6337], ["Sc", "4c", 0.25, 0.25, 0], ["Sc", "4e", 0, 0.2479, 0.25], ["O", "8f", 0.0809, 0.182, 0.082], ["O", "8f", 0.1474, 0.0317, 0.8344], ["O", "8f", 0.1602, 0.4642, 0.3673]], "relaxed_in": "r²SCAN", "starting_structure": "a calculated one from the Materials Project"}, "values": {"r²SCAN_gap_without_the_coupling_eV": 3.23, "r²SCAN_gap_with_the_coupling_eV": 2.95, "valence_top_at": "zone-boundary point k = (0.5, 0.5, −0.5)", "conduction_bottom_at": "zone-boundary point k = (1, 0, 0)", "valence_spin_splitting_meV": 0, "valence_spin_splitting_coefficient_α_eV_Å": 0, "conduction_spin_splitting_meV": 0, "conduction_spin_splitting_coefficient_α_eV_Å": 0}, "ground_state": {"method": "r²SCAN", "program": "dft", "energy_above_hull_meV_per_atom": 25, "magnetic_order": "none"}, "notes_on_the_results": {"notes": ["Without the coupling, the valence edge at the zone-boundary point k = (0.5, 0.5, −0.5) has three levels within 176 meV. With it, the second pair of levels there lies 150 meV lower than the first, and the third 180 meV lower. The closest fit to one threefold level has a split-off energy of 4.3 meV. That doesn't count as a value, since unrelated levels can fit so small an energy by chance.", "Without the coupling, the conduction edge isn't a threefold level that lies clear of the other bands, so it gets no split-off energy.", "The remaining notes are on the crystal's structure and ground state.", "The crystal's relaxation began in space group Cc with 20 atoms in the primitive cell, and ended within 0.03 Å of the higher symmetry of space group C2/c.", "Without spin–orbit coupling, a wide gap in r²SCAN of an oxide of Bi is typically within about 10% of the measured edge of absorption."]}, "run_times": {"this_property": ["r²SCAN+SOC single point with band energies (20 atoms, 32 k-points, with a search for the band edges): 8.7 min on 16 vCPUs (AMD EPYC)."]}}